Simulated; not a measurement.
{"formula": "CaSi(BO3)2", "space_group": "R-3", "property": "doping limits", "method": {"name": "r²SCAN supercells of the charged native defects, at one k-point, corrected for their size, and set against HSE06's band edges", "program": "VASP 6.6.1, with our DFT code for the band edges and the permittivity, and pydefect 0.10.1 for the correction", "known_error": "Where two crystals' limits differed by 0.75 eV or more, the one with the lower value had reached the higher measured carrier density in 26 of 26 p-type pairs, mostly against three oxides, and 36 of 47 n-type ones, and in wide gaps the limits can be too hopeful by 0.7 eV or more."}, "notes": ["The limits are from vacancies of Ca, Si, B and O; interstitial Ca, Si, B and O; the antisites O on Ca, O on Si, O on B, Ca on O, Si on O, Si on Ca, Si on B, B on O and B on Si. Net charges are in brackets, with any spin. With its electrons paired, each is taken at its usual charges, or, if it has none, at growing charges of both signs, up to one that is too great for it, and beyond 4 only as far as its ions' full charges lead. Unpaired electrons are tried where one of those states has a level for them. A listed state needn't be the defect's stable one anywhere in the gap, and at a high charge may include carriers that the host traps beside it. The supercell has 110 atoms, and its images lie 10.6 Å apart. There, at one mean-value k-point, away from Γ, VASP relaxed 122 defect structures with PBEsol, and then, with r²SCAN, each defect's best at each charge that it held. A relaxation stops, often at its first step in the second functional, once it is predicted to gain under 4 meV more in the first or 8 meV in the second, and that gain is counted. One that runs out of steps may have up to 50 meV left. The size correction (after Kumagai and Oba) uses a static permittivity of 7.3 to 9.0 by axis.", "A limit is the Fermi level at which the first of these native defects costs nothing, and says nothing of whether a dopant dissolves or is shallow.", "The remaining notes are on the crystal's structure and ground state.", "The gap in r²SCAN is typically 20 to 30% too narrow, by our tests."], "caution": "Some of these results are doubtful; see the notes after them.", "values": {"host_band_gap_eV": 7.85, "p_type_limit_above_valence_band_eV": 1.4, "n_type_limit_below_conduction_band_eV": 1.79, "growth_for_these_limits": "the best for each doping", "are_only_lower_bounds": true}, "structure": {"cell": {"a": 4.616, "c": 15.314}, "sites": [["Ca", "3a", 0, 0, 0], ["Si", "3b", 0, 0, 0.5], ["B", "6c", 0, 0, 0.2307], ["O", "18f", 0.0102, 0.4048, 0.9016]], "relaxed_in": "r²SCAN", "starting_structure": "a calculated one from the Open Quantum Materials Database"}, "ground_state": {"method": "r²SCAN", "program": "our DFT code", "energy_above_hull_meV_per_atom": 68, "magnetic_order": "none"}, "notes_on_the_results": {"notes": ["Aligned by the mean electrostatic potential, HSE06's valence-band top lies 0.89 eV below r²SCAN's, and its conduction-band bottom 0.22 eV above r²SCAN's, whose gap is 6.74 eV with the supercell's settings. The chemical potentials are bounded by the crystal's competing phases, calculated in our DFT code with r²SCAN at 0 K, and by O₂ at 1000 K and 1 bar, with free energies from CODATA and the NIST-JANAF tables. Any lower form of its own formula is ignored. These energies put the crystal 68 meV per atom above its competing phases of other formulas, so it is taken as level with them, which narrows the chemical potentials' range or fixes them. No growth is in equilibrium with so unstable a crystal. Its own atoms' chemical potentials are on average 0.07 eV higher than those that are used, and one element's may be many times that, which could shift a limit either way.", "p-type limit: 1.40 eV, counted from the valence-band top into the gap. With the Fermi level there, the O vacancy (2+) costs nothing. This is with chemical potentials, counted from the elements at 0 K, of −6.43 eV for Ca, −6.95 eV for Si, −4.85 eV for B and −1.10 eV for O, in equilibrium with O₂ gas at 1000 K and 1 bar, solid CaB₂O₄ from the Materials Project, solid CaSi₂B₂O₈ from the Materials Project and solid CaB₄O₇ from the Materials Project.", "In that growth, with the Fermi level at the valence-band top, the formation energies, in the order in which the donors would pin it, are −2.81 eV for the O vacancy (2+), −1.11 eV for Si on B (+), −2.27 eV for interstitial B (3+), −2.65 eV for B on O (5+), −1.67 eV for Ca on O (4+), −0.95 eV for Si on Ca (3+, spin 1/2), −0.63 eV for Si on Ca (2+), −1.14 eV for interstitial Si (4+), −0.31 eV for B on O (4+, spin 1/2), 2.34 eV for Si on O (5+, spin 1/2), 1.94 eV for Si on O (4+), 1.71 eV for interstitial Si (3+, spin 1/2), 1.82 eV for Ca on O (3+, spin 1/2), 1.24 eV for interstitial Ca (2+), 1.96 eV for B on O (3+), 1.78 eV for interstitial B (2+, spin 1/2), 2.93 eV for O on B (3+), 2.77 eV for O on B (2+, spin 1/2), 4.62 eV for Si on O (3+, spin 1/2), 6.39 eV for O on Ca (3+, spin 3/2), 2.18 eV for the O vacancy (+, spin 1/2), 4.86 eV for B on O (2+, spin 1/2), 7.51 eV for O on Si (3+, spin 1/2), 5.33 eV for O on Ca (2+), 6.38 eV for Ca on O (2+), 6.39 eV for Si on O (2+), 3.62 eV for O on B (+), 7.61 eV for O on Si (2+, spin 1), 6.20 eV for interstitial Ca (+, spin 1/2), 6.44 eV for O on Ca (+, spin 3/2), 7.74 eV for B on O (+), 8.77 eV for O on Si (+, spin 1/2), 10.66 eV for Ca on O (+, spin 1/2) and 11.11 eV for Si on O (+, spin 1/2). Where a defect costs more at a greater charge, by these energies it never takes that charge with the Fermi level in the gap. For Si on O (6+) there is only a rough estimate from PBEsol, by which it would pin the Fermi level later. Around the O vacancy (2+), one B atom nearby moves 1.0 Å away from the site, and then has 3 O at 1.33 to 1.47 Å.", "n-type limit: 1.79 eV, counted from the conduction-band bottom into the gap. With the Fermi level there, the Ca vacancy (2−) costs nothing. This is with chemical potentials, counted from the elements at 0 K, of −2.92 eV for Ca, −0.50 eV for Si, −0.16 eV for B and −4.33 eV for O, in equilibrium with solid CaB₂O₄ from the Materials Project, solid CaSi₂B₂O₈ from the Materials Project, solid B₆O from the Materials Project and solid Ca₂SiB₂O₇ from the Materials Project.", "In that growth, with the Fermi level at the conduction-band bottom, the formation energies, in the order in which the acceptors would pin it, are −3.58 eV for the Ca vacancy (2−), −4.72 eV for the Si vacancy (4−), −3.11 eV for the B vacancy (3−), −1.81 eV for interstitial O (2−), −3.47 eV for O on Ca (4−), −3.67 eV for O on B (5−), −3.75 eV for O on Si (6−), −1.24 eV for O on Si (5−, spin 1/2), −0.72 eV for O on Ca (3−, spin 1/2), −0.21 eV for B on Si (−), −0.54 eV for B on O (3−), −0.70 eV for O on B (4−, spin 1/2), −0.17 eV for the Si vacancy (3−, spin 1/2), 0.87 eV for O on Si (4−), 0.46 eV for B on O (2−, spin 1/2), 0.51 eV for the B vacancy (2−, spin 1/2), 2.12 eV for O on B (3−), 3.62 eV for Si on O (4−), 2.99 eV for Si on O (3−, spin 1/2), 2.74 eV for O on Ca (2−), 2.79 eV for Si on O (2−), 5.02 eV for O on Si (3−, spin 1/2), 7.55 eV for Ca on O (4−, spin 1), 2.10 eV for interstitial O (−, spin 1/2), 6.93 eV for Ca on O (3−, spin 1/2), 2.78 eV for B on O (−), 5.59 eV for O on B (2−, spin 1/2), 3.36 eV for the Ca vacancy (−, spin 1/2), 7.16 eV for Ca on O (2−, spin 1), 8.92 eV for O on Si (2−), 4.93 eV for Si on O (−, spin 1/2), 7.58 eV for Ca on O (−, spin 1/2), 8.16 eV for O on Ca (−, spin 1/2), 9.94 eV for O on B (−) and 14.17 eV for O on Si (−, spin 1/2). Where a defect costs more at a greater charge, by these energies it never takes that charge with the Fermi level in the gap. For a lower form of O on B (3−) there is only a rough estimate from PBEsol, by which it would pin the Fermi level later. Around the Ca vacancy (2−), its 6 nearest O (at first 2.38 Å away) move about 0.05 Å outwards.", "HSE06 often falls short in a gap this wide. DD-RSH-CAM, a hybrid whose exact exchange follows the crystal's screening in r²SCAN, puts the band edges 10.3 eV apart, by our DFT code and without spin–orbit coupling. In oxides that is often 0.5 eV or more too wide. With its edges in place of HSE06's, the same defects would give a p-type limit of 2.95 eV and an n-type limit of 2.66 eV. That can't be trusted across so large a difference, but the limits from HSE06 are probably too hopeful.", "O on Ca (4+) and O on Si (4+) are left out, since each doesn't hold that charge here, and takes electrons from the valence band or from distant atoms. Whether a defect holds a charge was tested only in PBEsol or r²SCAN, so a state that is left out might be held with the Fermi level between r²SCAN's band edge and HSE06's. One of the runs for each of O on Ca (4−), O on Si (4−) and O on B (5−) gave no usable energy, so a cheaper form may have been missed. A hole or an electron in a wide orbital that is made of a band's own states is taken to move with that band's edge from r²SCAN to HSE06. The formation energies above include that change, which is 1.79 eV for O on Ca (3+, spin 3/2), 0.89 eV for O on Ca (+, spin 3/2) and 0.89 eV for the Ca vacancy (−, spin 1/2)."]}, "run_times": {"this_property": ["Our DFT code, r²SCAN single point (10 atoms, 100 k-points): 5 s on 4 vCPUs (AMD EPYC).", "Our DFT code, HSE06 single point with band energies (10 atoms, 4×4×4 k-mesh, bands at 2 k-points): 29 s on 16 vCPUs (AMD EPYC).", "Our DFT code, r²SCAN single point with band energies (10 atoms, 200 k-points, bands at 4 k-points): 9 s on 4 vCPUs (AMD EPYC).", "Our DFT code, r²SCAN DFPT Γ-point phonons, permittivity and Born charges with their ground state (10 atoms, 100 k-points, further k-points of its own for the field's response): 13 s on 16 vCPUs (AMD EPYC).", "pydefect, finite-size charge corrections, 196 runs: 2 to 4 s each on 4 vCPUs, summing to 8.6 min.", "Our DFT code, r²SCAN DFPT permittivity and Born charges with their ground state (10 atoms, 100 k-points, further k-points of its own for the field's response): 7 s on 16 vCPUs (Intel Xeon).", "Our DFT code, RPA@r²SCAN dielectric matrix at one q-point with its ground state (10 atoms, 9 k-points, 846 empty bands, 150 eV screening cutoff): 16 s on 4 vCPUs (Intel Xeon).", "Our DFT code, DD-RSH-CAM single point (10 atoms, 4×4×4 k-mesh): 10 s on 16 vCPUs (Intel Xeon).", "Our DFT code, DD-RSH-CAM's screened stand-in single point with band energies (10 atoms, 4×4×4 k-mesh, bands at 2 k-points): 19 s on 16 vCPUs (Intel Xeon).", "Its runs, timed or not, include those on the perfect crystal, and any on an element, but not those behind its hull of competing phases."]}}